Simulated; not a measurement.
{"subject": "A step of wet etching: the Si–Sn bond of Si(OH)₃–SnH₃, attacked in water by HF₂⁻, with 3 further water molecules", "context": "The cluster is a free molecule that stands for one site of SiGeSn, with no lattice to hold it. The etchant is met in buffered and dilute HF. Clusters and etchants are crossed systematically, so this needn't be a workable etch, and one step's rate isn't a film's etch rate.", "cluster_smiles": "O[Si:1](O)(O)[SnH3:2]", "etchant_smiles": "[F-:3].F", "numbered_atoms": "1 is the centre, 2 leaves it, and 3 or an atom like it attacks. Protons on N, O, S and halogens are free to move, so the names are of the starting forms.", "total_charge": -1, "method": {"search": "A learned potential (OrbMol-v2), with a correction for the solvent that we fitted to DFT, searched at random for the complexes, intermediates and saddles, with protons passing directly or by way of the other molecules. It kept only paths on which the named etchant breaks the named bond, though a water may bind the centre too, and which leave the cluster's other bonds whole. So an attack by another of the molecules, on another bond or on a capping group may be faster. Most of that search ran on a quicker network that we taught to copy the potential, which then refined the lowest. All structures are closed shells, so no path by way of radicals, or of the solid's own electrons and holes, was searched.", "structures_and_vibrations": "B3LYP-D4 in PySCF, in a C-PCM continuum of water with SMD's radii (but at least 2 Å for metals), then converged the lowest candidates, followed each saddle downhill to both its ends by relaxations in short steps, and gave the vibrations, by differences of its forces. Its basis is def2-SVP on H to F, and def2-TZVP on heavier atoms without the main groups' f functions, with diffuse functions on N, chalcogens and halogens. Every structure, vibration and energy here is from DFT or beyond. ", "energies": "Final energies are single points by PySCF, in the def2-TZVPD basis with density fitting, in SMD's continuum of water at 25 °C, with SMD18's radii for Br and I and at least 2 Å for each metal. Elements past Kr have def2's scalar-relativistic core potentials, and there is no other relativity, no spin–orbit coupling and no counterpoise correction. The second continuum is C-PCM, with 1.2 times the van der Waals radii (1.32 Å for H, and at least 2.4 Å for metals) and no surface tensions. The values in a vacuum are on the same structures. There most ions with two or more negative charges don't bind their last electrons, which only the basis holds in. CCSD(T) is a composite estimate of its basis limit in a vacuum, with ωB97M-V's solvation energy added: Hartree–Fock in quadruple zeta, MP2's correlation extrapolated from triple and quadruple zeta (both by PySCF), and Psi4's DLPNO-CCSD(T) less its local MP2 in triple zeta, with its normal cut-offs, but for a tight one on pairs and looser ones on triples. The bases are jun-cc-pV(n+d)Z for H, B to F and Al to Cl, cc-pwCVnZ for the d block, and aug-cc-pwCVnZ less its highest diffuse shell for the heavier p block, with core potentials from Cu on. The d block's outer cores and the heavier p block's d shells are correlated, and other cores are frozen. On 14 small reactions of ours, the local approximation was 0.014 eV (0.6% of their mean size) from canonical CCSD(T) on average, and at most 0.04 eV (3%), and bound every complex a little too weakly.", "charges_and_bond_orders": "Charges, Wiberg's bond orders (both in intrinsic atomic orbitals) and frontier levels are ωB97M-V's in SMD. Atoms are numbered by their lines in that point's own structure, and angles are in degrees.", "free_energies": "A free energy adds to each method's energy the zero-point and thermal terms of a rigid rotor and harmonic oscillator, with Grimme's free-rotor entropy for soft modes, at 1 mol/L. Each state is the lowest arrangement that was found for it, with no symmetry number or entropy of conformers, so values are for one bond. Changes of conformer and of hydrogen bonds, the moves of protons away from an intermediate's centre or within the reactants' and products' complexes, and a metal's uptake of water are all taken to be fast.", "barriers_and_rates": "The barrier is the largest rise in free energy along the path, from the separate reactants, their complex, or any intermediate that is reached before that rise's top. B3LYP-D4, with estimated thermal terms, judges which minima off the path are so reached. But where such a minimum seemed deep enough to raise the barrier, and its way in lay within about 30 kJ/mol of that top, ωB97M-V at 25 °C settles it for all methods. Every method's barrier is along the path that is lowest by ωB97M-V, which needn't be its own lowest. Rates are Eyring's, with no tunnelling or recrossing. The continuum is that of pure water at 25 °C at every temperature, which is a rough stand-in for a hot or concentrated bath, and its own entropy is counted in the energy. Bringing molecules together costs a gas's entropy here, so a barrier from the separate reactants probably grows too fast with temperature, by roughly 15 kJ/mol in 100 K, and these rates give no reliable activation energy."}, "known_errors": "These calculations missed their check against measurements, in every method. On 31 measured rates of molecules in water, ωB97M-V's barriers are 13 kJ/mol (17%) off on average, which is over a hundredfold in rate. It orders 49 of 53 clearly different pairs of molecules' rates rightly, but its differences are about as far off as the measured ones are large. Against 19 etch rates of Si, Ge and their compounds, each taken as one site's barrier, it's 27 kJ/mol (30%) off, and orders only 16 of 21 clear pairs rightly, so it doesn't predict selectivities. Its 22 activation energies are 30 kJ/mol (51%) too low on average. No molecule tested an oxidation, fluoride's attack on Si, or any bond of Si or Ge but Si–O, and nothing tested HfO₂, ZrO₂, a low-k film or any III–V compound but AlN. In our own tests, three new searches in place of the one, with an earlier and less thorough way of following them up, moved 102 barriers by 4 kJ/mol (6%) on average, 13 of them by over 10, and by at most 26. Converging and vibrating the structures again in a triple-zeta basis on every atom moved 21 smaller cases' barriers by 1.2 kJ/mol (1.4%) on average, and by at most 4. The forces leave out the grid's response. Adding it, on a finer grid, moved 34 structures' free energies by 0.3 kJ/mol on average (0.4% of a typical barrier), and by at most 3.", "separate_reactants": {"about": "The zero of every level is the cluster alone at 1 mol/L, and the etchant together with its waters at 1 mol/L, each in the continuum. The etchant's waters are arranged as in a further search, for forms with fewer hydrogen bonds, whose softer vibrations lower the free energy. ", "cluster": {"centre": "Si2", "centre's_charge": 1.52, "centre's_neighbours": [{"atoms": "Si2–Sn5", "group": "SnH₃, which leaves", "length_ang": 2.579, "bond_order": 0.88, "charge": 0.41}, {"atoms": "Si2–O1", "group": "OH", "length_ang": 1.648, "bond_order": 0.74, "charge": -0.92, "hydrogen_bonds_accepted": 0, "angle_from_the_leaving_atom": 112}, {"atoms": "Si2–O3", "group": "OH", "length_ang": 1.648, "bond_order": 0.74, "charge": -0.92, "hydrogen_bonds_accepted": 0, "angle_from_the_leaving_atom": 113}, {"atoms": "Si2–O4", "group": "OH", "length_ang": 1.647, "bond_order": 0.74, "charge": -0.92, "hydrogen_bonds_accepted": 0, "angle_from_the_leaving_atom": 112}], "highest_filled_eV": -9.431, "lowest_empty_eV": 0.665}, "etchant_with_its_waters": {"molecules": "HF₂⁻ + 3 H₂O", "highest_filled_eV": -11.33, "imaginary_modes_counted_as_real_per_cm": ["52i"]}}, "mechanism": "associative: the centre takes a new group, and the bond breaks afterwards", "lowest_path_found": [{"point": "the reactants' complex", "molecules": "SiSnH₆O₃ + HF₂⁻ + 3 H₂O", "free_energy_at_25_C_kJ_per_mol": {"ωB97M-V": 17.6, "PBE0-D3(BJ)": 14.2, "r²SCAN-D4": 6.3, "LC-ωPBE-D3(BJ)": 24.4, "ωB97M-V in C-PCM": 10.5}, "energy_without_thermal_terms_by_ωB97M-V_kJ_per_mol": -64.5, "centre": "Si2", "centre's_charge": 1.46, "centre's_neighbours": [{"atoms": "Si2–Sn5", "group": "SnH₃, which leaves", "length_ang": 2.567, "bond_order": 0.9, "charge": 0.46}, {"atoms": "Si2–O1", "group": "OH", "length_ang": 1.644, "bond_order": 0.78, "charge": -0.94, "hydrogen_bonds_accepted": 0, "angle_from_the_leaving_atom": 108}, {"atoms": "Si2–O3", "group": "OH", "length_ang": 1.655, "bond_order": 0.72, "charge": -0.92, "hydrogen_bonds_accepted": 1, "angle_from_the_leaving_atom": 112}, {"atoms": "Si2–O4", "group": "OH", "length_ang": 1.647, "bond_order": 0.77, "charge": -0.94, "hydrogen_bonds_accepted": 0, "angle_from_the_leaving_atom": 108}]}, {"point": "saddle 1", "what": "Between the two ends of its descents, Si2–F6 forms.", "unstable_mode_per_cm": "104i", "that_mode_mostly_changes": ["Si2–F6"], "free_energy_at_25_C_kJ_per_mol": {"ωB97M-V": 48.3, "PBE0-D3(BJ)": 52.6, "r²SCAN-D4": 42.8, "LC-ωPBE-D3(BJ)": 58.7, "ωB97M-V in C-PCM": 48.0}, "energy_without_thermal_terms_by_ωB97M-V_kJ_per_mol": -34.2, "centre": "Si2", "centre's_charge": 1.5, "centre's_neighbours": [{"atoms": "Si2–Sn5", "group": "SnH₃, which leaves", "length_ang": 2.573, "bond_order": 0.86, "charge": 0.39}, {"atoms": "Si2–O1", "group": "OH", "length_ang": 1.656, "bond_order": 0.74, "charge": -0.94, "hydrogen_bonds_accepted": 0, "angle_from_the_leaving_atom": 121}, {"atoms": "Si2–O3", "group": "OH", "length_ang": 1.674, "bond_order": 0.7, "charge": -0.92, "hydrogen_bonds_accepted": 0, "angle_from_the_leaving_atom": 119}, {"atoms": "Si2–O4", "group": "OH", "length_ang": 1.703, "bond_order": 0.65, "charge": -0.95, "hydrogen_bonds_accepted": 0, "angle_from_the_leaving_atom": 95}, {"atoms": "Si2–F6", "group": "F", "length_ang": 2.108, "bond_order": 0.24, "charge": -0.64, "hydrogen_bonds_accepted": 2, "angle_from_the_leaving_atom": 80}]}, {"point": "intermediate 1", "what": "an adduct", "molecules": "SiSnH₆O₃F⁻ + HF + 3 H₂O", "free_energy_at_25_C_kJ_per_mol": {"ωB97M-V": 32.0, "PBE0-D3(BJ)": 33.7, "r²SCAN-D4": 20.9, "LC-ωPBE-D3(BJ)": 50.6, "ωB97M-V in C-PCM": 19.7}, "energy_without_thermal_terms_by_ωB97M-V_kJ_per_mol": -49.8, "centre": "Si2", "centre's_charge": 1.73, "centre's_neighbours": [{"atoms": "Si2–Sn5", "group": "SnH₃, which leaves", "length_ang": 2.854, "bond_order": 0.57, "charge": 0.06}, {"atoms": "Si2–O1", "group": "OH", "length_ang": 1.688, "bond_order": 0.67, "charge": -0.88, "hydrogen_bonds_accepted": 1, "angle_from_the_leaving_atom": 91}, {"atoms": "Si2–O3", "group": "OH", "length_ang": 1.666, "bond_order": 0.71, "charge": -0.9, "hydrogen_bonds_accepted": 1, "angle_from_the_leaving_atom": 92}, {"atoms": "Si2–O4", "group": "OH", "length_ang": 1.672, "bond_order": 0.72, "charge": -0.91, "hydrogen_bonds_accepted": 0, "angle_from_the_leaving_atom": 83}, {"atoms": "Si2–F7", "group": "F", "length_ang": 1.69, "bond_order": 0.5, "charge": -0.65, "hydrogen_bonds_accepted": 0, "angle_from_the_leaving_atom": 176}]}, {"point": "saddle 2", "what": "Between the two ends of its descents, Si2–Sn5 breaks.", "unstable_mode_per_cm": "87i", "that_mode_mostly_changes": ["Si2–Sn5"], "free_energy_at_25_C_kJ_per_mol": {"ωB97M-V": 30.9, "PBE0-D3(BJ)": 32.5, "r²SCAN-D4": 22.2, "LC-ωPBE-D3(BJ)": 53.1, "ωB97M-V in C-PCM": 23.1}, "energy_without_thermal_terms_by_ωB97M-V_kJ_per_mol": -45.7, "note": "By ωB97M-V, with the thermal terms, it lies under a neighbouring minimum, and so is no barrier from that side.", "centre": "Si2", "centre's_charge": 1.82, "centre's_neighbours": [{"atoms": "Si2–Sn5", "group": "SnH₃, which leaves", "length_ang": 3.069, "bond_order": 0.42, "charge": -0.05}, {"atoms": "Si2–O1", "group": "OH", "length_ang": 1.661, "bond_order": 0.71, "charge": -0.88, "hydrogen_bonds_accepted": 1, "angle_from_the_leaving_atom": 82}, {"atoms": "Si2–O3", "group": "OH", "length_ang": 1.649, "bond_order": 0.75, "charge": -0.9, "hydrogen_bonds_accepted": 0, "angle_from_the_leaving_atom": 88}, {"atoms": "Si2–O4", "group": "OH", "length_ang": 1.664, "bond_order": 0.7, "charge": -0.87, "hydrogen_bonds_accepted": 1, "angle_from_the_leaving_atom": 87}, {"atoms": "Si2–F7", "group": "F", "length_ang": 1.672, "bond_order": 0.52, "charge": -0.6, "hydrogen_bonds_accepted": 1, "angle_from_the_leaving_atom": 178}]}, {"point": "intermediate 2", "what": "an intermediate with the bond broken and a new group on the centre", "molecules": "SiH₃O₃F + SnH₃⁻ + HF + 3 H₂O", "free_energy_at_25_C_kJ_per_mol": {"ωB97M-V": -15.3, "PBE0-D3(BJ)": -22.9, "r²SCAN-D4": -36.4, "LC-ωPBE-D3(BJ)": 10.1, "ωB97M-V in C-PCM": -24.9}, "energy_without_thermal_terms_by_ωB97M-V_kJ_per_mol": -94.4, "centre": "Si2", "centre's_charge": 2.0, "centre's_neighbours": [{"atoms": "Si2–Sn5", "group": "SnH₃, which leaves", "length_ang": 4.763, "bond_order": 0, "charge": -0.15}, {"atoms": "Si2–O1", "group": "OH", "length_ang": 1.633, "bond_order": 0.74, "charge": -0.89, "hydrogen_bonds_accepted": 1, "angle_from_the_leaving_atom": 44}, {"atoms": "Si2–O3", "group": "OH", "length_ang": 1.618, "bond_order": 0.79, "charge": -0.94, "hydrogen_bonds_accepted": 0, "angle_from_the_leaving_atom": 69}, {"atoms": "Si2–O4", "group": "OH", "length_ang": 1.616, "bond_order": 0.79, "charge": -0.94, "hydrogen_bonds_accepted": 0, "angle_from_the_leaving_atom": 133}, {"atoms": "Si2–F6", "group": "F", "length_ang": 1.611, "bond_order": 0.61, "charge": -0.59, "hydrogen_bonds_accepted": 0, "angle_from_the_leaving_atom": 120}]}, {"point": "saddle 3", "what": "Between the two ends of its descents, H17 moves from F7 to Sn5.", "unstable_mode_per_cm": "944i", "that_mode_mostly_changes": ["F7–H17", "Sn5–H17"], "free_energy_at_25_C_kJ_per_mol": {"ωB97M-V": -6.0, "PBE0-D3(BJ)": -6.8, "r²SCAN-D4": -25.2, "LC-ωPBE-D3(BJ)": 14.4, "ωB97M-V in C-PCM": -17.3}, "energy_without_thermal_terms_by_ωB97M-V_kJ_per_mol": -73.0, "centre": "Si2", "centre's_charge": 1.99, "centre's_neighbours": [{"atoms": "Si2–Sn5", "group": "SnH₄, which leaves", "length_ang": 5.426, "bond_order": 0, "charge": 0.12}, {"atoms": "Si2–O1", "group": "OH", "length_ang": 1.622, "bond_order": 0.78, "charge": -0.94, "hydrogen_bonds_accepted": 0, "angle_from_the_leaving_atom": 79}, {"atoms": "Si2–O3", "group": "OH", "length_ang": 1.623, "bond_order": 0.77, "charge": -0.94, "hydrogen_bonds_accepted": 0, "angle_from_the_leaving_atom": 37}, {"atoms": "Si2–O4", "group": "OH", "length_ang": 1.62, "bond_order": 0.79, "charge": -0.95, "hydrogen_bonds_accepted": 0, "angle_from_the_leaving_atom": 121}, {"atoms": "Si2–F6", "group": "F", "length_ang": 1.613, "bond_order": 0.61, "charge": -0.6, "hydrogen_bonds_accepted": 0, "angle_from_the_leaving_atom": 128}], "other_changing_bonds": [{"atoms": "Sn5–H17", "length_ang": 1.98, "bond_order": 0.58}, {"atoms": "F7–H17", "length_ang": 1.181, "bond_order": 0.35}]}, {"point": "the products' complex", "molecules": "SiH₃O₃F + SnH₄ + F⁻ + 3 H₂O", "free_energy_at_25_C_kJ_per_mol": {"ωB97M-V": -83.9, "PBE0-D3(BJ)": -74.7, "r²SCAN-D4": -91.9, "LC-ωPBE-D3(BJ)": -73.9, "ωB97M-V in C-PCM": -85.7}, "energy_without_thermal_terms_by_ωB97M-V_kJ_per_mol": -158.1, "centre": "Si2", "centre's_charge": 1.98, "centre's_neighbours": [{"atoms": "Si2–Sn5", "group": "SnH₄, which leaves", "length_ang": 4.742, "bond_order": 0, "charge": 0.63}, {"atoms": "Si2–O1", "group": "OH", "length_ang": 1.624, "bond_order": 0.78, "charge": -0.95, "hydrogen_bonds_accepted": 0}, {"atoms": "Si2–O3", "group": "OH", "length_ang": 1.621, "bond_order": 0.78, "charge": -0.95, "hydrogen_bonds_accepted": 0}, {"atoms": "Si2–O4", "group": "OH", "length_ang": 1.622, "bond_order": 0.78, "charge": -0.95, "hydrogen_bonds_accepted": 0}, {"atoms": "Si2–F6", "group": "F", "length_ang": 1.613, "bond_order": 0.61, "charge": -0.6, "hydrogen_bonds_accepted": 0}]}], "barrier": {"at_25_C_kJ_per_mol": {"ωB97M-V": 48.3, "PBE0-D3(BJ)": 52.6, "r²SCAN-D4": 42.8, "LC-ωPBE-D3(BJ)": 58.7, "ωB97M-V in C-PCM": 48.0}, "range_over_the_methods_kJ_per_mol": 15.9, "that_range_as_percent_of_ωB97M-V's_barrier": 33, "by_ωB97M-V_it_runs": "from the separate reactants to saddle 1", "its_parts_by_ωB97M-V_kJ_per_mol": {"energy_in_a_vacuum": -102.7, "the_continuum": 68.5, "zero_point_energy": 16.7, "thermal_enthalpy": -7.9, "minus_T_times_entropy": 73.8}, "the_same_rise_by_the_structures'_B3LYP-D4_kJ_per_mol": 60.0}, "rates": [{"celsius": 25, "barrier_by_ωB97M-V_kJ_per_mol": 48.3, "log10_of_the_rate_per_second_with_1_mol_per_L_of_etchant": {"ωB97M-V": 4.3, "PBE0-D3(BJ)": 3.6, "r²SCAN-D4": 5.3, "LC-ωPBE-D3(BJ)": 2.5, "ωB97M-V in C-PCM": 4.4}, "log10_of_the_dilute_rate_constant_from_the_separate_reactants_by_ωB97M-V_L_per_mol_s": 4.3}, {"celsius": 80, "barrier_by_ωB97M-V_kJ_per_mol": 61.2, "log10_of_the_rate_per_second_with_1_mol_per_L_of_etchant": {"ωB97M-V": 3.8, "PBE0-D3(BJ)": 3.2, "r²SCAN-D4": 4.6, "LC-ωPBE-D3(BJ)": 2.3, "ωB97M-V in C-PCM": 3.8}}], "net_reaction": {"about": "That bond's reaction with the neutral reagent, between separate molecules in the continuum with no explicit water, each at 1 mol/L but for water, which is pure. Against eight measured equilibria, ωB97M-V's net reactions are 28 kJ/mol (109%) too favourable for the four in which HF replaces a borate's OH, and 6 (47%) off on average for the rest. Against the NBS tables (Wagman et al., J. Phys. Chem. Ref. Data 11, Suppl. 2, 1982), ωB97M-V in SMD hydrates a lone HF 14 kJ/mol (43%) too weakly, and a water 4 kJ/mol (16%) too strongly, which by itself makes the side with HF too high.", "smiles": "F + O[Si](O)(O)[SnH3] >> O[Si](O)(O)F + [SnH4]", "free_energy_at_25_C_kJ_per_mol": {"ωB97M-V": -141.9, "PBE0-D3(BJ)": -124.8, "r²SCAN-D4": -141.4, "LC-ωPBE-D3(BJ)": -133.3, "CCSD(T)": -139.6, "ωB97M-V in C-PCM": -143.4}, "energy_without_thermal_terms_by_ωB97M-V_kJ_per_mol": -131.6}, "other_saddles_or_held_points": {"about": "These are the structures' own B3LYP-D4 energies, with no thermal terms, above the reactants' complex. None is on the paths above.", "list": [{"between": ["the products' complex", "an intermediate with the bond broken and a new group on the centre"], "is_a_saddle": true, "energy_kJ_per_mol": 14.7, "changing_bonds_ang": ["Sn–H 1.97", "O–H 1.28"]}, {"between": ["intermediate 2", "an intermediate with the bond broken and a new group on the centre"], "is_a_saddle": true, "energy_kJ_per_mol": 17.9, "changing_bonds_ang": ["Si–F 2.27"]}, {"between": ["intermediate 1", "an adduct"], "is_a_saddle": true, "energy_kJ_per_mol": 43.0, "changing_bonds_ang": ["O–H 1.25", "F–H 1.28", "O–H 1.10", "O–H 1.17"]}, {"between": ["the reactants' complex", "an adduct"], "is_a_saddle": true, "energy_kJ_per_mol": 57.0, "changing_bonds_ang": ["O–H 1.39", "Si–F 2.33", "F–H 1.02"]}]}, "starts_in_the_search": 8035, "series": ["M(OH)₃–M′H₃, in which what changes is the elements M and M′", "Si(OH)₃–SnH₃ with each etchant"], "structures_ang": {"the separate cluster": ["O 0.741 -1.498 -1.306", "Si 0.299 0.005 -0.796", "O -0.812 0.553 -1.881", "O 1.630 0.961 -0.966", "Sn -0.602 -0.007 1.621", "H 0.103 -2.224 -1.229", "H -1.271 1.389 -1.703", "H 2.364 0.856 -0.341", "H -1.789 -1.231 1.830", "H 0.660 -0.303 2.747", "H -1.324 1.498 2.024"], "the reactants' complex": ["O -0.200 0.987 -2.027", "Si 0.911 0.321 -1.015", "O 0.656 0.977 0.483", "O 0.773 -1.318 -0.925", "Sn 3.247 0.856 -1.934", "F -1.741 -1.453 2.062", "F -1.641 -2.131 -0.121", "O -2.682 0.222 -1.195", "O -2.044 1.243 1.335", "O 0.829 -0.711 2.566", "H -1.150 0.772 -1.816", "H 0.833 0.396 1.273", "H -0.098 -1.687 -0.633", "H 4.481 0.233 -0.912", "H 3.504 2.551 -2.059", "H 3.498 0.188 -3.497", "H -0.102 -1.024 2.496", "H -2.632 0.689 -0.328", "H -2.455 -0.700 -0.952", "H -1.114 1.329 1.035", "H -2.059 0.351 1.735", "H 0.890 -0.287 3.435", "H -1.703 -1.806 0.995"], "saddle 1": ["O 0.162 0.698 -1.690", "Si 1.537 0.408 -0.815", "O 2.120 1.700 0.075", "O 2.656 0.490 -2.096", "Sn 2.180 -1.985 -0.119", "F 0.268 0.169 0.851", "F -3.453 -1.097 -0.149", "O -2.360 1.403 -0.762", "O -1.329 2.086 1.741", "O -1.454 -1.741 1.023", "H -0.697 0.873 -1.239", "H 1.639 1.841 0.903", "H 2.611 1.298 -2.631", "H 0.895 -3.122 -0.337", "H 2.603 -2.117 1.549", "H 3.519 -2.664 -0.979", "H -2.599 -1.395 0.342", "H -2.132 1.746 0.131", "H -2.851 0.575 -0.590", "H -0.652 1.411 1.486", "H -0.854 2.931 1.747", "H -0.783 -1.000 0.956", "H -1.026 -2.505 0.603"], "intermediate 1": ["O -1.136 -1.619 -0.082", "Si -1.436 -0.164 0.718", "O -0.615 1.183 0.184", "O -2.397 -0.090 2.084", "Sn 0.600 -0.747 2.631", "F 2.435 -0.715 -1.547", "F -2.728 0.155 -0.324", "O 2.108 1.348 0.241", "O -0.616 1.532 -2.537", "O 0.234 -1.032 -2.438", "H -0.477 -2.186 0.346", "H -0.715 1.514 -1.553", "H -3.328 0.117 1.890", "H 0.184 -1.863 3.934", "H 2.177 -1.422 2.225", "H 1.145 0.599 3.626", "H 2.306 0.630 -0.399", "H 0.360 1.243 0.341", "H 2.350 2.165 -0.220", "H -1.511 1.670 -2.881", "H -0.104 -0.113 -2.622", "H -0.314 -1.339 -1.676", "H 1.479 -0.865 -1.942"], "saddle 2": ["O -0.477 -1.488 0.120", "Si -0.983 -0.242 1.095", "O -2.292 -0.435 2.080", "O -0.396 1.282 0.778", "Sn -2.946 0.187 -1.225", "F 2.541 0.811 -2.093", "F 0.116 -0.518 2.324", "O 2.307 1.424 0.213", "O 2.873 -0.668 1.850", "O 0.475 -1.036 -2.520", "H 0.226 -2.042 0.503", "H -3.156 -0.322 1.659", "H -0.876 1.778 0.097", "H -4.666 0.569 -0.993", "H -2.651 1.399 -2.484", "H -3.192 -1.186 -2.315", "H 2.447 1.073 -1.093", "H 1.340 1.467 0.412", "H 2.635 0.688 0.794", "H 3.413 -0.460 2.628", "H 1.956 -0.717 2.184", "H 0.110 -1.174 -1.623", "H 1.198 -0.391 -2.392"], "intermediate 2": ["O 1.473 -0.335 1.076", "Si 0.974 -1.876 0.872", "O -0.630 -2.048 0.980", "O 1.667 -2.489 -0.452", "Sn -1.147 2.295 1.759", "F 1.556 -2.766 2.082", "F 0.680 -1.831 -2.767", "O -0.412 0.200 -2.314", "O -2.209 -0.335 -0.362", "O 1.406 1.579 -0.973", "H -2.258 0.459 0.220", "H -1.241 -1.445 0.481", "H 1.314 -2.256 -1.352", "H 0.178 1.325 2.542", "H -1.092 3.502 3.085", "H 0.067 3.222 0.788", "H 0.959 2.281 -0.457", "H 0.257 0.782 -1.837", "H 0.145 -0.852 -2.563", "H -3.128 -0.580 -0.560", "H -1.127 0.017 -1.649", "H 1.589 0.891 -0.297", "H 0.979 0.258 1.697"], "saddle 3": ["O -2.322 -0.304 0.365", "Si -2.185 0.458 -1.061", "O -1.050 1.618 -1.073", "O -2.098 -0.562 -2.317", "Sn 2.300 2.177 1.464", "F -3.570 1.259 -1.263", "F 1.528 1.047 -1.380", "O -0.156 -0.713 1.906", "O -0.645 -2.751 -1.973", "O 1.198 -1.537 -0.417", "H -1.535 -0.414 0.958", "H -0.102 1.392 -1.232", "H -1.593 -1.420 -2.206", "H 2.101 3.867 1.898", "H 3.850 1.887 2.237", "H 1.272 1.488 2.733", "H 1.887 1.507 -0.353", "H 0.314 0.073 2.253", "H -0.282 -1.299 2.668", "H -1.097 -3.420 -1.436", "H 0.057 -2.369 -1.380", "H 0.762 -1.319 0.436", "H 1.363 -0.662 -0.827"], "the products' complex": ["O -0.573 1.901 -2.294", "Si -0.700 1.912 -0.675", "O -1.681 0.760 -0.093", "O 0.737 1.995 0.073", "Sn -1.048 -0.694 3.271", "F -1.450 3.298 -0.329", "F 1.290 -1.580 -1.518", "O 1.244 0.262 -3.299", "O 2.011 -0.264 0.573", "O -1.106 -1.773 -0.594", "H 1.302 -0.475 -2.618", "H -1.477 -0.204 -0.281", "H -0.029 -1.720 2.351", "H -2.653 -0.823 2.695", "H -0.503 0.922 3.147", "H -0.992 -1.190 4.911", "H -1.009 -2.191 0.275", "H 2.123 0.669 -3.312", "H 1.222 1.145 0.298", "H 1.573 -0.703 1.319", "H -0.176 -1.743 -0.968", "H 1.768 -0.816 -0.228", "H 0.127 1.311 -2.703"]}, "run_times": ["search by a learned potential (OrbMol-v2) plus a model of solvation, 3 runs (11 to 23 atoms): 86 to 1,547 s each on 16 vCPUs (AMD EPYC).", "convergence of saddles, with the descents to their ends, by B3LYP-D4 in C-PCM water, in PySCF, 7 runs (23 atoms): 499 to 899 s each on 8 vCPUs (AMD EPYC, Intel Xeon).", "relaxation of the lowest candidates by B3LYP-D4 in C-PCM water, in PySCF, 4 runs (23 atoms): 373 to 545 s each on 8 vCPUs (AMD EPYC, Intel Xeon).", "vibrations by B3LYP-D4 in C-PCM water, in PySCF, 7 runs (23 atoms): 404 to 674 s each on 16 vCPUs (AMD EPYC, Intel Xeon).", "def2-TZVPD single points in PySCF, in four functionals in SMD water, and in ωB97M-V also in C-PCM and a vacuum, 16 runs (2 to 23 atoms): 11 to 787 s each on 4 vCPUs (AMD EPYC, Intel Xeon).", "relaxation of the lowest candidates by B3LYP-D4 in C-PCM water, in PySCF, 5 runs (2 to 12 atoms): 12 to 178 s each on 4 vCPUs (AMD EPYC).", "vibrations by B3LYP-D4 in C-PCM water, in PySCF, 5 runs (2 to 12 atoms): 7 to 194 s each on 4 vCPUs (AMD EPYC).", "search by a learned potential (OrbMol-v2) plus a model of solvation, 3 runs (2 to 8 atoms): 11 to 142 s each on 4 vCPUs (AMD EPYC)."]}